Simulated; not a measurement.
{"formula": "LiLaZn2H8", "space_group": "P-3", "property": "effective masses", "method": {"name": "r²SCAN without spin–orbit coupling or phonons, as the bare bands' conductivity masses, averaged over each edge's carriers at 300 K", "program": "The DFT code and BoltzTraP2 26.3.1", "known_error": "In our tests against HSE06 with spin–orbit coupling, r²SCAN's mean masses were 8% off for the electrons of 12 semiconductors and 13% off for the holes of nine, which were mostly too light."}, "notes": ["A carrier's mass is the harmonic mean over directions.", "The distance to the next band is the least at one k-point, among the states within 0.1 eV of the edge.", "Coordinates of k are in the reciprocal axes of the conventional cell.", "The remaining notes are on the crystal's structure and ground state.", "The gap in r²SCAN is typically 20 to 30% too narrow, by our tests."], "structure": {"cell": {"a": 4.71, "c": 6.838}, "sites": [["Li", "1a", 0, 0, 0], ["La", "1b", 0, 0, 0.5], ["Zn", "2d", "1/3", "2/3", 0.2396], ["H", "2d", "1/3", "2/3", 0.4912], ["H", "6g", 0.0366, 0.3022, 0.2008]], "relaxed_in": "r²SCAN", "starting_structure": "a calculated one from the Alexandria database"}, "values": {"electron_mass_mₑ": 1.4, "electron_masses_by_direction_mₑ": {"in the ab plane": 1.1, "along c": 4.2}, "electron_density_of_states_mass_mₑ": 2.8, "effective_density_of_conduction_states_at_300_K_per_cm3": 1.2e+20, "conduction_bottom_at": "A", "distance_to_the_next_conduction_band_eV": 0.0, "hole_mass_mₑ": 0.88, "hole_masses_by_direction_mₑ": {"in the ab plane": 0.82, "along c": 1.0}, "hole_density_of_states_mass_mₑ": 3.3, "effective_density_of_valence_states_at_300_K_per_cm3": 1.5e+20, "valence_top_at": "near k = (0.17, 0.11, 0.47)", "distance_to_the_next_valence_band_eV": 0.0}, "ground_state": {"method": "r²SCAN", "program": "dft", "energy_above_hull_meV_per_atom": 41, "magnetic_order": "none"}, "notes_on_the_results": {"notes": ["Two bands meet at the conduction bottom, to within 5 meV."]}, "run_times": {"this_property": ["r²SCAN single point with band energies, 3 runs (12 atoms, 81 k-points): from 5 s (bands at 1 k-point) to 8 s (bands at 68 k-points) on 4 vCPUs (Intel Xeon), summing to 19 s.", "r²SCAN single point with band energies, 4 runs (12 atoms, 81 k-points): from 4 s to 7 s (both of those: bands at 320 k-points) on 16 vCPUs, summing to 22 s.", "BoltzTraP2, band interpolation and Boltzmann transport (12 atoms, 5 bands, 583 irreducible k-points): 35 s on 32 vCPUs (AMD EPYC).", "Together these used 26 vCPU-minutes."]}}